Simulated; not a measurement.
{"material": "amorphous Al₄₂Si₃₆Hf₂₂ oxynitride with 21% N", "nominal_atomic_percent": {"Al": 16.03, "Hf": 8.4, "N": 12.98, "O": 48.85, "Si": 13.74}, "how_its_cells_were_made": "The learned potential PET-MAD-S 1.6 cooled 6 melts of about 100 atoms (starting temperature 3800 to 4500 K) at 83 to 98 K/ps, with its pressure corrected to DFT's, to 45% of their starting temperature, and then to 300 K in a few ps. VASP, in r²SCAN+rVV10 without spin, then relaxed each glass's atoms and volume at 0 K. Springs kept the hot anions from pairing. So fast a quench leaves more disorder than a real glass has, and the composition may really crystallise or unmix.", "cell": "Number 4 of 6. One cell's values scatter about the glass's.", "atoms_in_the_cell": {"Al": 16, "Hf": 9, "N": 14, "O": 49, "Si": 14}, "structure": {"method": "A learned potential's quench, last relaxed in r²SCAN+rVV10 by our DFT code.", "cubic_cell_side_angstrom": 10.726, "positions_angstrom": {"Al": [[9.3, 2.64, 7.52], [5.46, 8.95, 8.07], [3.85, 3.65, 8.33], [10.05, 4.66, 9.62], [9.37, 7.0, 4.94], [1.52, 5.91, 4.03], [5.56, 6.1, 7.98], [8.19, 8.99, 0.21], [5.27, 9.52, 3.15], [0.84, 7.12, 10.2], [3.75, 0.7, 8.75], [7.19, 4.69, 9.51], [4.2, 1.51, 2.47], [9.68, 0.56, 0.93], [10.57, 3.97, 2.13], [10.57, 5.72, 7.15]], "Hf": [[10.03, 9.96, 8.47], [4.37, 0.37, 5.93], [6.71, 1.74, 4.03], [1.06, 1.97, 9.68], [8.7, 9.81, 3.69], [6.27, 7.5, 5.19], [2.56, 8.71, 8.28], [2.43, 4.52, 0.68], [2.48, 10.61, 0.77]], "N": [[7.83, 7.43, 1.22], [7.35, 5.93, 8.29], [2.02, 7.75, 3.85], [3.95, 9.98, 7.61], [4.52, 7.47, 8.81], [4.68, 9.03, 4.9], [9.17, 5.11, 2.39], [2.09, 0.34, 9.38], [2.76, 7.54, 6.48], [2.51, 6.35, 10.59], [6.69, 8.08, 7.05], [6.39, 10.48, 8.53], [6.38, 5.33, 2.51], [5.79, 2.41, 2.32]], "O": [[9.16, 10.46, 10.2], [0.61, 1.31, 5.43], [6.54, 9.62, 0.34], [4.11, 10.42, 2.21], [10.22, 4.12, 7.92], [10.65, 2.73, 3.33], [8.75, 5.48, 10.47], [5.09, 6.99, 0.73], [0.33, 3.88, 0.25], [7.61, 3.47, 4.06], [0.15, 5.91, 5.32], [0.79, 9.76, 6.96], [8.7, 10.35, 7.03], [6.95, 1.43, 10.47], [10.35, 1.42, 8.39], [6.77, 10.48, 3.35], [5.37, 4.46, 8.82], [2.5, 10.15, 5.15], [2.82, 1.82, 1.49], [10.08, 7.78, 3.41], [0.59, 1.01, 0.64], [8.64, 8.35, 9.1], [0.74, 8.62, 9.27], [3.23, 8.86, 10.48], [8.85, 1.04, 4.26], [7.87, 6.01, 4.65], [2.63, 3.34, 9.62], [8.11, 8.39, 4.87], [4.55, 0.56, 10.31], [6.8, 3.87, 0.38], [4.51, 1.47, 4.27], [4.28, 4.36, 1.16], [7.68, 2.01, 7.52], [0.13, 9.84, 4.26], [9.06, 9.89, 1.78], [8.55, 3.31, 9.52], [2.93, 5.3, 4.83], [5.06, 6.05, 6.21], [10.5, 7.01, 0.82], [0.25, 6.08, 8.89], [1.36, 4.94, 2.48], [9.34, 7.07, 6.85], [6.36, 0.56, 5.93], [8.94, 2.16, 1.22], [5.89, 7.88, 3.02], [1.19, 9.43, 1.85], [3.06, 4.92, 7.43], [4.01, 2.0, 7.56], [9.54, 3.02, 5.83]], "Si": [[8.03, 7.39, 7.89], [7.87, 2.61, 0.13], [3.9, 7.36, 10.42], [0.76, 8.62, 3.16], [7.32, 0.47, 7.32], [6.32, 6.91, 1.77], [7.82, 4.92, 3.41], [3.02, 8.48, 5.04], [10.08, 2.11, 4.67], [6.11, 0.12, 10.14], [3.37, 5.93, 6.23], [0.94, 10.49, 5.53], [9.08, 6.3, 1.14], [5.73, 3.96, 1.7]]}}, "density": {"method": "The volume that VASP's r²SCAN+rVV10 gave after the learned potential's quench.", "known_error": "It was 4% from the measured density (root mean square) in 45 oxide glasses and dense films.", "g_per_cm3": 4.59}, "thermal_conductivity": {"method": "Calculated by the harmonic theory of Allen and Feldman, in r²SCAN+rVV10 without spin, by our plane-wave PAW DFT code. That relaxed the cell's atoms again at its volume, to 0.003 eV/Å, and found its force constants by perturbation theory, at 500 eV and Γ. They were interpolated to 4×4×4 wavevectors, with the long-ranged forces of the Born charges. A mode's diffusivity sums its couplings to the others by the heat flux, and we gave that sum's delta function a Gaussian's standard deviation of 1.4 meV, which is four spacings of the lower half of the modes. The modes have Bose–Einstein statistics, and the structure is frozen at every temperature. Anharmonicity, the long free paths of sound waves, any electrons' heat and a film's interfaces are left out.", "known_error": "It usually reads low, and it failed its check on films. For about 55 bulk oxide glasses at room temperature, it gave a median 0.8 of the measured value, and 0.65 to 1.1 for eight in ten. About a quarter of those were measured as diffusivities, which we multiplied by our own heat capacities. For 19 oxide and nitride films the median was 0.8 too, but that range was 0.5 to 1.6, and it predicted the changes between one laboratory's films no better than assuming none. In–Zn and In–Ga–Zn oxides read 0.45 to 0.75, and no oxide of Hf or Zr could be checked. Other temperatures are nearly unchecked, and the cold values can be much lower still, as Si₃N₄'s was at 100 K.", "at_300_k_w_per_m_k": 0.844, "along_x_y_and_z_at_300_k_w_per_m_k": [0.807, 0.911, 0.815], "by_temperature_w_per_m_k": {"100 K": 0.356, "150 K": 0.532, "200 K": 0.667, "250 K": 0.768, "300 K": 0.844, "400 K": 0.946, "500 K": 1.01, "600 K": 1.05}}, "dielectric_response": {"method": "Perturbation theory in r²SCAN+rVV10 by our DFT code, on a shifted 2×2×2 mesh, with the ions' part from the harmonic modes at Γ. One soft mode can dominate that part in a cell.", "known_error": "These weren't themselves checked against measurements. In 356 oxide cells both constants were a median 2% above those of a method in VASP, whose static constant erred by about 25% against measured oxides. That one was 1.6 to 1.8 times too high for five of nine films with much La or Zr, and only 0.4 to 0.6 of the four highest measured constants, those of Nb₂O₅, SrTa₂O₆, LaLuO₃ and a bismuth borate.", "electronic_dielectric_constant": 3.35, "static_dielectric_constant": 9.92, "mean_born_charges_e": {"Al": 2.81, "Hf": 4.52, "N": -2.37, "O": -2.01, "Si": 3.3}}, "run_times": ["r²SCAN+rVV10 relaxation, perturbation theory with a field and Allen–Feldman sums in our DFT code (102 atoms): 486 s on 16 vCPUs (AMD EPYC)."]}